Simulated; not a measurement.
{"formula": "AgC12N2H8Cl", "space_group": "C2", "property": "large polarons", "method": {"name": "r²SCAN+rVV10, by Fröhlich's model and Feynman's solution of it, from the band masses, the Born charges and the vibrations at Γ, with the response to a field in r²SCAN", "program": "dft", "known_error": "In our tests on six simple semiconductors and halides, the electrons' coupling lay within 20% of the value that follows from measurements in five (listed by Devreese, arXiv:cond-mat/0004497) and was half of it in CuCl (whose measured phonon we took from memory), and holes, edges of d or f bands and compounds of Pb, Bi or Po weren't tested."}, "notes": ["Masses are in electron masses, at the polar phonons' energy from each band edge, and α is the Fröhlich coupling. The model leaves out short-range forces, which can trap a carrier whatever its α.", "Here k is in the reciprocal vectors of the cell that is given.", "The remaining notes are on the crystal's structure and ground state.", "r²SCAN+rVV10 puts Cu's and Ag's filled d levels too high, so such a compound's gap is typically 0.6 to 1.1 eV too narrow, and can close."], "caution": "Some of these results are doubtful; see the notes after them.", "structure": {"cell": {"a": 12.136, "b": 10.078, "c": 4.309, "beta": 108.64}, "sites": [["Ag", "2a", 0, 0.0021, 0], ["C", "4c", 0.0444, 0.4481, 0.9359], ["C", "4c", 0.0478, 0.6923, 0.9346], ["C", "4c", 0.093, 0.5696, 0.8697], ["C", "4c", 0.1775, 0.8098, 0.7527], ["C", "4c", 0.1861, 0.5736, 0.7424], ["C", "4c", 0.2284, 0.6941, 0.6807], ["N", "4c", 0.0918, 0.8095, 0.8802], ["H", "4c", 0.0784, 0.355, 0.8783], ["H", "4c", 0.2078, 0.9071, 0.7074], ["H", "4c", 0.1999, 0.1998, 0.4181], ["H", "4c", 0.2235, 0.4812, 0.6939], ["Cl", "2b", 0, 0.1342, 0.5]], "relaxed_in": "r²SCAN+rVV10", "starting_structure": "a measured one from the Crystallography Open Database"}, "values": {"electron_frohlich_coupling": null, "electron_polaron_binding_meV": null, "electron_polaron_mass_m_e": null, "hole_frohlich_coupling": 2.57, "hole_polaron_binding_meV": 48, "hole_polaron_mass_m_e": 3.4, "mean_longitudinal_polar_phonon_meV": 19}, "ground_state": {"method": "r²SCAN+rVV10", "program": "dft", "energy_above_hull_meV_per_atom": 221, "magnetic_order": "none"}, "notes_on_the_results": {"notes": ["ε∞ is 3.56 and ε₀ is 4.41, and 1/ε∞ − 1/ε₀, as a mean over directions, is 0.0573. The longitudinal polar modes that screen most lie between 9 and 34 meV. One mean stands for them only roughly.", "Electrons, at Γ: the conductivity mass is 2.5, and α uses ⟨√m⟩² = 2.8. Summed over the polar modes, α is 2.89, and with a mean phonon of 19 meV the length √(ħ/2mω) is 8.5 Å. The polaron is bound by 57.1 meV, and its mass is 4.7. By direction and band, the masses run from about 1.4 to 5.3 or more, so one mass stands for them only roughly. None of these numbers for the electrons counts as a value, since in r²SCAN+rVV10 another valley at the zone-boundary point k = (0.5, 0.5, 0), or a flat stretch of the band, lies within 0.05 eV of their edge, and the model leaves that out.", "Holes, at the zone-boundary point k = (1, 0, 0): the conductivity mass is 1.6, and α uses ⟨√m⟩² = 2.2. Summed over the polar modes, α is 2.57, and with a mean phonon of 18 meV the length √(ħ/2mω) is 9.8 Å. The polaron is bound by 48.2 meV, and its mass is 3.4. With the band's anisotropy, the coupling is taken to add to the polaron's mass as α = 3.37 would in a round band. By direction and band, the masses run from about 0.74 to 8.7 or more, so one mass stands for them only roughly.", "The lowest vibration at Γ, at 33 cm⁻¹, is too near zero to tell whether the crystal would distort.", "The remaining notes are on the crystal's structure and ground state.", "Its volume ends 6% smaller than in the measured structure from which it began. The calculation leaves out thermal and zero-point expansion."]}, "run_times": {"this_property": ["r²SCAN+rVV10 finite-difference Γ-point phonons with their ground state (24 atoms, 75 k-points): 4.4 min on 16 vCPUs (AMD EPYC).", "r²SCAN DFPT permittivity and Born charges with their ground state (24 atoms, 75 k-points, further k-points of its own for the field's response): 20 s on 16 vCPUs (AMD EPYC).", "r²SCAN+rVV10 single point with band energies, 2 runs (24 atoms, 36 k-points, bands at 105 k-points): 13 to 17 s each on 16 vCPUs (AMD EPYC).", "r²SCAN+rVV10 single point with band energies, 3 runs (24 atoms, 36 k-points, bands at 7 k-points): 11 to 12 s each on 4 vCPUs, summing to 34 s.", "Together these used 86 vCPU-minutes."]}}